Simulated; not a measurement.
{"formula": "NpOsSi", "space_group": "Pnma", "property": "relaxed structure and formation energy", "method": {"name": "r²SCAN", "program": "dft", "known_error": "On compounds of Pa to Cm in our tests, with or without rVV10, it missed over 50 measured formation enthalpies by 0.07 to 0.08 eV per atom and 147 volumes by 2.2% on average."}, "notes": ["A learned potential took the relaxation's first steps, and DFT finished it. No distortion of lower symmetry was looked for, except any that an order of spins or orbitals brings, so the crystal may be unstable against one.", "The values with spin–orbit coupling rest on a further run, with no atom moved and the spins started along c. All the others leave it out. With Pa to Cm we haven't tested the coupling's effect on the formation energy against measurement, and it can differ much between functionals and between programs.", "The hull is built from a list of measured and predicted phases of these elements, in the same method. Most of those were relaxed by a learned potential and then loosely by DFT, which in a few left the potential's cell as it was.", "In our tests the cohesive energies of 22 transition metals missed by 0.4 eV per atom on average, and a compound carries its elements' errors in proportion.", "In our tests the cohesive energies of Th to Cm missed by up to 1 eV per atom.", "The states at the Fermi level are averaged over about 0.1 eV.", "The formation energy is relative to α-Np, hcp Os and diamond Si.", "Our list of phases has no other structure of this formula, so none was compared.", "A partly filled 5f shell has several states in r²SCAN, and a calculation can end in one that is up to 0.1 eV per atom above the lowest, with another gap and another ranking of the magnetic orders. In our tests, r²SCAN's volumes for metals with moments on uranium, plutonium or americium ran from 6% too small to 15% too large.", "The moments on neptunium are the spins alone, without the orbital moment, which opposes the spin and is usually as large or larger. The real moments on neptunium, and their order, may be quite different, and in many such metals they vanish.", "Neptunium has no stable isotope, so this crystal is radioactive.", "DFT can miss strong correlation in the 5f bands of neptunium, so the real states at the Fermi level may be quite different.", "r²SCAN can give a metal moments that are too large, or that the real one lacks, and can choose the wrong order."], "caution": "Some of these results are doubtful; see the notes after them.", "structure": {"cell": {"a": 7.222, "b": 4.321, "c": 6.862}, "sites": [["Np", "4c", 0.0207, 0.25, 0.1728], ["Os", "4c", 0.3565, 0.25, 0.9294], ["Si", "4c", 0.1954, 0.25, 0.6115]], "relaxed_in": "r²SCAN", "before_relaxation": {"source": "a calculated one from the Alexandria database", "left_out_as_compressed": true, "compared_with": "the relaxed cell, which is over 3% larger"}}, "values": {"formation_energy_eV_per_atom": -0.63, "energy_above_hull_meV_per_atom": 0, "cohesive_energy_eV_per_atom": 6.35, "band_gap_eV": 0.0, "states_at_fermi_level_per_eV_per_atom": 0.64, "unenhanced_sommerfeld_coefficient_mJ_per_K2_per_mol_of_atoms": 1.5, "density_g_per_cm3": 14.13, "volume_Å3_per_atom": 17.84, "magnetic_order": "antiferromagnetic", "kind_of_order_is_decided_in_this_method": true, "net_moment_μB_per_formula_unit": 0.0, "formation_energy_with_spin_orbit_eV_per_atom": -0.634, "band_gap_with_spin_orbit_eV": 0.0, "states_at_fermi_level_with_spin_orbit_per_eV_per_atom": 0.59, "dimensions_of_bonding": 3, "is_polar": false, "nearest_neighbours_Å": {"Os–Si": 2.46, "Np–Os": 2.93}, "neighbours": {"Np": "4 Os (2 at 2.93, 1 at 2.94 and 1 at 2.98 Å), 6 Si (2 at 3.01, 3 at 3.05 and 1 at 3.26 Å) and 2 Np at 3.22 Å", "Os": "4 Si (1 at 2.46, 1 at 2.47 and 2 at 2.52 Å), 4 Np (2 at 2.93, 1 at 2.94 and 1 at 2.98 Å) and 2 Os at 3.15 Å", "Si": "4 Os (1 at 2.46, 1 at 2.47 and 2 at 2.52 Å) and 6 Np (2 at 3.01, 3 at 3.05 and 1 at 3.26 Å)"}, "shortest_distances_of_other_pairs_Å": {"Si–Si": 3.87}, "lowest_mixture_of_other_formulas": [{"formula": "NpOs2Si2", "space_group": "I4/mmm", "share_of_atoms": 0.833, "formation_energy_eV_per_atom": -0.699, "structure_is_from": "the Materials Project"}, {"formula": "Np", "share_of_atoms": 0.167}], "energy_above_that_mixture_meV_per_atom": -48}, "notes_on_the_results": {"notes": ["The relaxed crystal is itself among the listed phases, one from our own calculations.", "In its magnetic order, a distortion strains the crystal by up to 0.3%, which is averaged out in the structure that is given."]}, "run_times": {"relaxation_and_ground_state": ["The learned potential PET-OMat, first guess at the structure, which DFT may not use (12 atoms): 7 s on 4 vCPUs (AMD EPYC).", "r²SCAN single point (12 atoms, 48 k-points, spin-polarised): 5.3 min on 4 vCPUs (Intel Xeon).", "r²SCAN single point, 22 runs (spin-polarised): from 52 s (12 atoms, 240 k-points, light settings) to 8.4 min (24 atoms, 216 k-points) on 16 vCPUs (Intel Xeon), summing to 58 min.", "r²SCAN relaxation, 3 runs (spin-polarised): from 5.2 min (12 atoms, 180 k-points, 9 steps) to 9.2 min (24 atoms, 90 k-points, 6 steps) on 16 vCPUs (Intel Xeon), summing to 21 min.", "r²SCAN single point with band energies (24 atoms, 216 k-points, bands at 179 k-points, spin-polarised): 9.3 min on 16 vCPUs (Intel Xeon).", "r²SCAN single point with density of states (24 atoms, 48 k-points, 384-point k-mesh for the density of states, spin-polarised): 2.3 min on 16 vCPUs (Intel Xeon).", "r²SCAN+SOC single point with density of states (24 atoms, 48 k-points, 384-point k-mesh for the density of states): 42 min on 16 vCPUs (Intel Xeon).", "Together these used 36 vCPU-hours."]}}